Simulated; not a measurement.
{"formula": "KAsSe2", "space_group": "Cc", "property": "relaxed structure and ground state", "method": {"name": "PBE", "program": "dft", "in_general": "The crystal is relaxed with density functional theory in a plane-wave PAW code, using PBE, a GGA functional, with spin. DFT starts from a learned potential's guess (PET-MAD or PET-OMat) where that lies near the starting structure, and from the starting structure too where the guess goes far. A few collinear magnetic orders are tried wherever a moment survives, and the relaxation keeps the starting symmetry unless such an order lowers it. All this is at 0 K, for perfectly ordered crystals, without zero-point energy, spin–orbit coupling, a Hubbard U or long-range dispersion forces.", "caveats": ["It is sometimes given in P1, a subgroup of this structure's Cc."]}, "structure": {"cell": {"a": 7.917, "b": 11.254, "c": 12.884, "beta": 107.25}, "sites": [["K", "4a", 0, 0.0012, 0], ["K", "4a", 0.0643, 0.2739, 0.7598], ["As", "4a", 0.0097, 0.4234, 0.4498], ["As", "4a", 0.0793, 0.3588, 0.1834], ["Se", "4a", 0.3122, 0.4956, 0.2137], ["Se", "4a", 0.3292, 0.2137, 0.0023], ["Se", "4a", 0.3543, 0.0418, 0.7538], ["Se", "4a", 0.4013, 0.1183, 0.4904]], "relaxed_in": "PBE", "starting_structure": "a calculated one from the Materials Project", "before_relaxation": {"space_group": "Cc", "cell": {"a": 7.836, "b": 10.796, "c": 12.763, "beta": 107.81}, "sites": [["K", "4a", 0, 0.014, 0], ["K", "4a", 0.0596, 0.2744, 0.7615], ["As", "4a", 0.0119, 0.4261, 0.4442], ["As", "4a", 0.0746, 0.3511, 0.1783], ["Se", "4a", 0.3071, 0.4932, 0.2112], ["Se", "4a", 0.3431, 0.2189, 0.0012], ["Se", "4a", 0.3488, 0.0459, 0.7471], ["Se", "4a", 0.3921, 0.1241, 0.4842]]}}, "values": {"volume_Å3_per_atom": 34.26, "density_g_per_cm3": 3.3, "formation_energy_eV_per_atom": -0.628, "band_gap_eV": 1.59, "least_direct_gap_eV": 1.68, "magnetic_order": "none"}, "measured": ["Measured at an unlisted temperature: a = 7.750 Å, b = 10.576 Å, c = 12.627 Å and β = 107.87° (Sheldrick and Häusler, Zeitschrift für anorganische und allgemeine Chemie 561, 139, 1988; COD 1540955). The relaxed volume is 11.3% larger. In the measured cell, the relaxed fractional coordinates put every atom within 0.19 Å of its measured place. One K atom's 2 nearest As in the measured crystal lie at a mean of 3.87 Å, and in the relaxed one the same atoms lie at a mean of 4.23 Å. One K atom's nearest K in the measured crystal lies at 4.19 Å, and in the relaxed one those two lie 4.49 Å apart. Either the calculation or the measurement may be at fault, since published coordinates are often much less sure than the cell."], "notes_on_the_results": {"notes": ["Relaxed KAsSe₂: space group Cc, 16 atoms in the primitive cell, 34.26 Å³ per atom, 3.30 g/cm³", "Neighbours: K1 has 6 Se at 3.49 to 3.65 Å and 1 As at 3.84 Å [1 more Se at 4.35 Å]. K2 has 7 Se at 3.28 to 3.77 Å and 1 As at 3.96 Å [4 more As at 4.24 to 4.29 Å]. As1 and As2 have 3 Se at 2.34 to 2.49 Å and 1 K at 3.84 to 3.96 Å. Se1 and Se2 have 1 As at 2.34 Å and 4 K at 3.28 to 3.58 Å. Se3 has 2 As at 2.49 Å (96° apart) and 3 K (1 at 3.43, 1 at 3.49 and 1 at 3.65 Å). Se4 has 2 As at 2.47 and 2.48 Å (100° apart) and 2 K at 3.49 and 3.77 Å.", "Formation energy: −0.628 eV per atom, from bcc K (space group Im-3m), grey As (space group R-3m) and trigonal Se (space group P3_121).", "Magnetism: no moments survive from a start with parallel spins.", "Band gap (PBE): 1.59 eV, indirect, from a point near k = (0, 0.35, 0) to a point near k = (0.01, 1, −0.17). The least direct gap is 1.68 eV, at a point near k = (0.01, 1, 0.16). Here k is in the reciprocal axes of the conventional cell."]}, "run_times": {"this_calculation": ["The learned potential PET-MAD, first guess at the structure, which DFT may not use (16 atoms): 12 s on 4 vCPUs (Intel Xeon).", "PBE single point, 2 runs (16 atoms): 32 s (24 k-points, spin-polarised) and 42 s (75 k-points) on 4 vCPUs (Intel Xeon).", "PBE relaxation (16 atoms, 24 k-points, 9 steps): 51 s on 4 vCPUs (Intel Xeon).", "PBE single point with band energies, 3 runs (16 atoms, 18 k-points): from 41 s (bands at 37 k-points) to 47 s (bands at 33 k-points) on 4 vCPUs (Intel Xeon), summing to 2.2 min.", "Together these used 18 vCPU-minutes."]}}